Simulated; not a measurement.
{"property": "adsorption energy", "adsorbate": "ZrCl4", "adsorbate_name": "zirconium tetrachloride", "adsorbate_formula": "Cl4Zr", "surface": "bare Ru(0001)", "series": ["Adsorption of compounds of Zr on bare Ru(0001), changing the ligands", "Adsorption of the compounds MCl4 on bare Ru(0001), changing the central atom M", "Adsorption of ZrCl4 on the close-packed faces of bare metals, changing the metal", "Adsorption of ZrCl4 on the metals, nitrides and oxides that meet in selective deposition, changing the surface", "Adsorption of ZrCl4 on Ru(0001), changing how the surface is ended"], "definition": "The energy of the slab with one adsorbate, less those of the relaxed clean slab and the free adsorbate, so that a negative one means binding. It has no zero-point, thermal or spin–orbit term.", "method": "Plane-wave PAW DFT, with a dipole correction and Gaussian smearing of 0.2 eV, extrapolated to none. r²SCAN+rVV10 relaxed the slabs at a cutoff of 570 eV with a shifted 2×2 mesh, and their energies are single points with a shifted 3×3 mesh. rev-vdW-DF2 and vdW-DF2 each relaxed the lowest structure and its references again, with no search of its own (so a looser form may be lower in it) and with the slab scaled to its own lattice, at 510 eV (570 for vdW-DF2). The free adsorbate is in a box, at Γ with 0.01 eV of smearing. The DFT code's cutoffs are the middle of a smooth edge, and its single points have its search for lower electronic states. The slab's runs have no spin.", "slab": "The slab was cut from the bulk crystal, with 4 atomic layers. The lowest 2 are held at the bulk's places. Its cell has 64 Ru, and one adsorbate on one side, which is 0.99 per nm².", "search": "The learned potential PET-MAD with D3 and another learned potential proposed poses from 208 starts and 72 further moves. DFT took a few steps in 10 trials, and went on to relax 4. The search was for the whole molecule, and didn't look for its reactions, whose products may lie much lower. Starts were put in contact, so a barrier may lie between the gas and a structure here.", "known_errors": "Against 16 measured energies of NH₃ and small organic molecules on Cu, Ag, Au and Pt, r²SCAN+rVV10 failed our check. It missed them by 0.22 eV on average (31% of their mean), always binding too strongly, and changes between like cases by 0.22 eV (42%). The other methods' errors in the energies were 11% in rev-vdW-DF2, 34% in vdW-DF2 and 55% in RPBE (4 cases). None of those adsorbates had Cl or Zr. Against the RPA on its own structures, on Cu, Ru, Mo and TiN, r²SCAN+rVV10 bound molecules more strongly by 0.42 eV on average (44%, in 38 cases), and atoms and radicals by 0.45 eV (12%, in 17). rev-vdW-DF2 did so by 21% and 13%. In 70 random cases, two searches that were at least as thorough as this one differed by over 0.05 eV in five (by up to 1.2 eV, or about 50%), and in a sixth only one of them found a minimum with the molecule whole. So a lower structure is missed in a few per cent or more. In 25 cases, 1.3 to 2 times the area moved the energy by 0.02 eV on average (1%), and 0.19 at most. On ten metallic faces two more held layers moved CO's and O's energies by 0.06 eV on average (2%), and by 0.13 at most.", "adsorption_energy_eV": {"r²SCAN+rVV10": -3.24, "rev-vdW-DF2": -2.75, "vdW-DF2": -1.5}, "agreement": "The 3 functionals agree on the sign. They span 1.74 eV, or 54% of r²SCAN+rVV10's value.", "log10_of_the_desorption_rate_per_s": {"about": "Only an estimate, which takes the binding energy for the barrier. Its prefactor of 1e16 per second is assumed, and could be off by two or three powers of ten. Each 0.1 eV of error in the energy is about another, and r²SCAN+rVV10 mostly binds too strongly, so the true rate is probably higher, and may lie outside the range. A reaction may come first.", "150 °C": {"r²SCAN+rVV10": -23, "range_over_the_functionals": [-23, -2]}, "300 °C": {"r²SCAN+rVV10": -12, "range_over_the_functionals": [-12, 3]}}, "in_r²SCAN+rVV10": {"geometry": {"about": "A bond here is a distance within 0.4 Å of the sum of two covalent radii, or 0.3 Å with H.", "binding": "Its Zr is bonded to 1 Ru of the surface; 2 of its Cl are each bonded to 1 Ru of the surface; 2 of its Cl are each bonded to 2 Ru of the surface.", "bonds_to_the_surface": {"adsorbate Zr (which had bonds to 4 Cl) to surface Ru": {"ang": [2.36], "bond_index_ICOBI": [1.24]}, "adsorbate Cl (which had bonds to 1 Zr) to surface Ru": {"ang": [2.53, 2.54, 2.61, 2.62, 2.62, 2.63], "bond_index_ICOBI": [0.26, 0.26, 0.19, 0.19, 0.18, 0.18]}}, "height_of_its_lowest_Zr_over_the_outermost_Ru_ang": 2.24, "its_most_changed_bonds_free_and_adsorbed_ang": {"Zr–Cl": [[2.323, 2.574], [2.323, 2.572], [2.324, 2.52], [2.323, 2.518]]}, "largest_move_in_the_slab_but_for_H_ang": {"Ru": 0.11}, "shortest_distance_to_its_periodic_images_ang": 5.8}, "parts_of_the_energy_eV": {"straining_the_slab": 0.27, "straining_the_adsorbate": 2.91, "between_its_periodic_images_without_the_slab": 0.0, "joining_the_two_in_those_shapes": -6.42}, "rVV10's_term_within_the_whole_eV": -0.89, "bader_charges_e": {"net_on_the_adsorbate's_atoms": -0.58, "at_its_closest_bonds_before_and_after": {"adsorbate Zr (which had bonds to 4 Cl)": [2.35, 1.91], "adsorbate Cl (which had bonds to 1 Zr)": [-0.59, -0.63], "surface Ru": [-0.06, -0.38]}}, "dipole_of_the_free_adsorbate_debye": 0.01, "work_function_clean_and_covered_eV": [5.15, 4.67], "d_band_centre_of_the_clean_site_from_the_fermi_level_eV": {"Ru": -1.59}, "vibrations": {"about": "Harmonic and unscaled. The slab is fixed but for atoms bonded to the adsorbate (unless 6.5 or more times as heavy as their partner), so some modes are partly the slab's. The zero-point change is with all of it fixed. The adsorbed list has only modes with over 12% of their kinetic energy on the adsorbate. Modes against the surface are rough, and those under 100 cm⁻¹ aren't listed.", "free_per_cm": [425, 423, 422, 373, 105, 104, 104], "adsorbed_per_cm": [285, 277, 263, 252, 229, 205, 191, 168, 156, 151, 135, 131, 128, 127, 120, 102], "change_of_zero_point_energy_on_adsorption_eV": 0.01}, "other_relaxed_structures": [{"binding": "Its Zr is bonded to 3 Ru of the surface; 2 of its Cl are each bonded to 1 Ru of the surface; 2 of its Cl are each bonded to 2 Ru of the surface.", "closest_bonds": ["adsorbate Zr (which had bonds to 4 Cl) to surface Ru, 2.41 Å", "adsorbate Zr (which had bonds to 4 Cl) to surface Ru, 3.11 Å"], "energy_from_the_same_zero_eV": -3.19}], "structure": {"about": "In Å, from the slab's nearest atom, with z along the outward normal.", "cell_ang": [[10.788, 0.0, 0.0], [-5.394, 9.343, 0.0], [0.0, 0.0, 27.0]], "adsorbate": ["Zr -0.01 -0.08 2.36", "Cl -0.01 2.49 2.39", "Cl -2.51 -0.04 2.71", "Cl -0.01 -2.66 2.37", "Cl 2.48 -0.05 2.71"], "nearest_atoms_of_the_slab": ["Ru 0.00 0.00 0.00", "Ru -2.71 -0.01 0.19", "Ru 2.71 -0.01 0.18", "Ru -1.33 2.36 0.14", "Ru 1.33 2.36 0.14", "Ru -1.35 -2.37 0.13", "Ru 1.34 -2.37 0.13", "Ru 0.00 -4.72 0.11", "Ru 0.00 4.70 0.10", "Ru -4.07 -2.36 0.11", "Ru 4.06 -2.35 0.11", "Ru -4.07 2.33 0.12", "Ru 4.07 2.33 0.12", "Ru -5.40 -0.01 0.11"]}}, "as_the_other_functionals_relaxed_it": {"rev-vdW-DF2": {"lattice_longer_by_percent": 0.5, "bond_from_its_Zr_to_Ru_ang": 2.37}, "vdW-DF2": {"lattice_longer_by_percent": 3.6, "binding": "Its Zr is bonded to 1 Ru of the surface; 4 of its Cl are each bonded to 1 Ru of the surface.", "bond_from_its_Zr_to_Ru_ang": 2.47}}, "orbital_levels_from_the_vacuum_eV": {"about": "An empty level within 1.2 eV of the vacuum is left out.", "r²SCAN+rVV10": {"free_adsorbate": {"highest_filled": -8.67, "lowest_empty": -3.37}}}, "runs_below": "They are those on the slab with its adsorbate, and any that ran out of memory. The references' had like inputs, and are left out with their warnings. The first steps were stopped after six on purpose, which the DFT code can call a failure.", "run_times": ["relaxations with a learned potential, and not DFT, 2 runs (69 atoms): 1 to 20 s each on one shared H100.", "anneals by molecular dynamics, and relaxations with a learned potential, and not DFT (69 atoms): 32 s on one shared H100.", "search for poses with the learned potential PET-MAD-S 1.6.0 and D3 (69 atoms): 520 s on 16 vCPUs (AMD EPYC).", "r²SCAN+rVV10 first steps from several poses in the DFT code, 3 runs (69 atoms): 250 to 584 s each on 8 vCPUs (AMD EPYC).", "r²SCAN+rVV10 relaxation, 3 runs (69 atoms): 99 to 127 s each on 8 vCPUs (AMD EPYC).", "r²SCAN+rVV10 forces at displaced structures, for vibrations, in the DFT code (69 atoms): 3,567 s on 8 vCPUs (AMD EPYC).", "run in the DFT code that needed more memory: 340 s on 8 vCPUs (AMD EPYC).", "r²SCAN+rVV10 single point (69 atoms): 280 s on 16 vCPUs (AMD EPYC).", "r²SCAN+rVV10 single point (69 atoms): 271 s on 8 vCPUs (AMD EPYC).", "rev-vdW-DF2 relaxation (69 atoms): 79 s on 8 vCPUs (AMD EPYC).", "rev-vdW-DF2 single point (69 atoms): 72 s on 8 vCPUs (AMD EPYC).", "vdW-DF2 relaxation (69 atoms): 282 s on 8 vCPUs (AMD EPYC).", "vdW-DF2 single point (69 atoms): 83 s on 8 vCPUs (AMD EPYC)."]}